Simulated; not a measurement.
{"formula": "PtS", "space_group": "P4_2/mmc", "property": "point defect", "of": {"defect": "P on S's site"}, "method": {"name": "HSE06 supercell at one k-point, with the atoms held where r²SCAN left them after a search in PBEsol, and corrected for its size", "program": "VASP 6.6.1, with our DFT code for the band gap and the permittivities, and pydefect 0.10.1 for the correction", "known_error": "Only two deep acceptors' levels were checked, which were 0.06 and 0.13 eV deeper than measured."}, "notes": ["Charges from +1 to −1 were calculated, in a supercell of 48 atoms whose images lie 9.9 Å apart. There, at one k-point, VASP relaxed eight defect structures with PBEsol, and then, with r²SCAN, the best at each charge that the defect held. A relaxation stops, often at its first step in the second functional, once it is predicted to gain under 4 meV more in the first or 8 meV in the second, and that gain is counted. One that runs out of steps may have up to 50 meV left. The size correction (after Kumagai and Oba) uses a static permittivity of 12.3 to 16.5 by axis.", "Only the nearest neighbours are listed, so longer bonds may be left out."], "caution": "Some of these results are doubtful; see the notes after them.", "values": {"host_band_gap_eV": 1.66, "stable_charges": [0, -1], "further_charges_may_be_stable": true, "transition_levels": [{"charges": "0/-1", "above_valence_band_eV": null, "below_conduction_band_eV": null}]}, "structure": {"cell": {"a": 3.495, "c": 6.112}, "sites": [["Pt", "2c", 0, 0.5, 0], ["S", "2e", 0, 0, 0.25]], "relaxed_in": "r²SCAN", "starting_structure": "a measured one from the Crystallography Open Database"}, "ground_state": {"method": "r²SCAN", "program": "our DFT code", "energy_above_hull_meV_per_atom": 0, "magnetic_order": "none"}, "notes_on_the_results": {"notes": ["VASP then ran HSE06 on three of the defect's structures and on the perfect cell, with the atoms held. Those are the states that were stable in r²SCAN or might become so, and the hybrid hasn't tested any other charge. The valence-band top is the perfect cell's highest level, moved by r²SCAN's step from its k-point to the true top, and the gap of 1.7 eV is HSE06's by our DFT code. These values leave out spin–orbit coupling, which narrows the ground state's gap by 0.09 eV.", "The study in r²SCAN has these doubts. At a charge of +1, but for the move of the valence-band top to HSE06's, holes are bound hardly more deeply than in the perfect crystal, if at all, and may lie on the host. So that charge isn't counted. Whether a charge more positive than −1 is stable isn't known, since that turns on an energy that this method can't give. The hybrid ran only on its structures, so a level beside a charge of +1 isn't settled here either.", "A carrier that is widely spread in r²SCAN isn't shown to be localised in the hybrid. In so small a cell its exchange with itself and the size correction then make its level too deep, so that isn't settled. In our tests such acceptors came out 0.15 to 0.35 eV deeper than measured.", "A charge of +1 isn't counted, since its last carriers may belong to the host, and stay near the defect only in so small a cell. But it may be a real state of the defect.", "As the Fermi level rises through the gap, the defect's charge seems to go from +1 to 0, then −1. (+1/0) isn't settled, and came out 0.21 eV above the valence-band top and 1.44 eV below the conduction-band bottom. (0/−1) isn't settled, and came out 0.26 eV above the valence-band top and 1.39 eV below the conduction-band bottom.", "Counting from the valence-band top, the study from r²SCAN's energies, in the same gap, has (+1/−1) at 0.41 eV. Not all of that study's levels are settled.", "At a charge of −1, it has 4 Pt at 2.30 Å, where S had 4 Pt at 2.32 Å. At a charge of 0, with one unpaired electron and 58% of the atoms' spin on four Pt, one P and two S, it has 4 Pt at 2.28 to 2.31 Å, where S had 4 Pt at 2.32 Å. At a charge of +1, it has 4 Pt at 2.22 to 2.31 Å, where S had 4 Pt at 2.32 Å.", "The remaining notes are on the crystal's structure and ground state.", "Learned potentials relaxed some other structures of this formula and put them higher, and DFT didn't calculate them, so one may still be lower.", "At its size, the gap in r²SCAN is typically 20 to 40% too narrow, by our tests, and can be under half the real one."]}, "run_times": {"this_property": ["Our DFT code, r²SCAN single point (4 atoms, 128 k-points): 1 s on 4 vCPUs (AMD EPYC).", "Our DFT code, HSE06 single point with band energies (4 atoms, 216 k-points, bands at 2 k-points): 30 s on 16 vCPUs (AMD EPYC).", "Our DFT code, r²SCAN single point with band energies (4 atoms, 405 k-points, bands at 4 k-points): 3 s on 4 vCPUs (AMD EPYC).", "Our DFT code, r²SCAN DFPT Γ-point phonons, permittivity and Born charges with their ground state (4 atoms, 486 k-points, 800-point k-mesh for the field's response in a reduced basis): 63 s on 16 vCPUs (AMD EPYC).", "pydefect, finite-size charge corrections, 9 runs: 2 to 3 s each on 4 vCPUs (Intel Xeon), summing to 19 s.", "Its runs, timed or not, include those on the perfect crystal, and the semilocal search for the defect's structures."]}}